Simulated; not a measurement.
{"formula": "Cs2La2PaSe6", "space_group": "C2/m", "property": "Bader charges", "method": {"name": "r²SCAN+rVV10, with Bader's analysis of the density", "program": "our DFT code", "known_error": "In our tests on over 100 crystals, our DFT code's and VASP's mean charges of an element differed by 0.01 e in the median, and by about 0.3 e at most, in perchlorates, where our DFT code's match a calculation with all the electrons."}, "notes": ["A Bader charge is not an oxidation state: in a salt it's usually smaller, and in an alloy it also counts how the atoms share the space.", "Our own script averages the atoms' charges, and gives any maximum of the density on a bond between two like atoms of a non-metal or metalloid to those atoms.", "The values leave out spin–orbit coupling.", "The remaining notes are on the crystal's structure and ground state.", "Few compounds of Pa have been made, so a missing competing phase is likelier than usual.", "A partly filled 5f shell has several states in r²SCAN, and a calculation can end in one that is up to 0.1 eV per atom above the lowest, with another gap and another ranking of the magnetic orders.", "r²SCAN puts the filled 5f levels of protactinium too high and the empty ones too low, so the real gap may be much wider than r²SCAN's.", "With spin–orbit coupling a gap in r²SCAN+rVV10 is usually too narrow, so it needn't be nearer the real one than the gap without.", "r²SCAN+rVV10 can choose the wrong magnetic order, or give one to a crystal that really has none."], "caution": "The crystal's structure or ground state is in some doubt; see the notes after the results.", "values": {"mean_charges_e": {"Cs": 0.8, "La": 1.85, "Pa": 2.12, "Se": -1.24}, "mean_basin_volumes_Å3": {"Cs": 39.7, "La": 22.4, "Pa": 21.6, "Se": 40.6}}, "structure": {"cell": {"a": 7.567, "b": 13.028, "c": 8.811, "beta": 106.94}, "sites": [["Cs", "4g", 0, 0.1705, 0], ["La", "4h", 0, 0.3339, 0.5], ["Pa", "2c", 0, 0, 0.5], ["Se", "4i", 0.2537, 0, 0.3126], ["Se", "8j", 0.2231, 0.1601, 0.6873]], "relaxed_in": "r²SCAN+rVV10", "starting_structure": "a calculated one from the Alexandria database"}, "ground_state": {"method": "r²SCAN+rVV10", "program": "our DFT code", "energy_above_hull_meV_per_atom": 23, "magnetic_order": "ferromagnetic", "kind_of_order_is_decided_in_this_method": false}, "notes_on_the_results": {"notes": ["The basins leave out 6% of the cell, where the density is under 0.001 electrons per bohr³.", "The remaining notes are on the crystal's structure and ground state.", "The ground state's moments on protactinium are the spins alone, without the orbital moments that spin–orbit coupling brings. The real moments on protactinium, and their order, may be quite different, or they may vanish.", "The magnetic order is undecided, since the lowest states are too close to rank with confidence. The spins lie 7.5 Å or more apart and hardly couple, so they would be paramagnetic at all but the lowest temperatures."]}, "run_times": {"this_property": ["Our DFT code, r²SCAN+rVV10 single point with Bader charges (11 atoms, 100 k-points, spin-polarised): 31 s on 16 vCPUs (AMD EPYC)."]}}